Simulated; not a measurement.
{"formula": "Ag2CuBrCl3", "space_group": "R-3m", "property": "magnetic ground state among collinear orders", "method": {"name": "r²SCAN+U (U = 3 eV on Cu)", "program": "dft", "known_error": "It can choose the wrong order, or give one to a crystal that really has none, and on three antiferromagnets of divalent Cu in our tests, r²SCAN with a U made the strongest coupling 1.3 to 1.9 times the measured one. Its competing phases and elements may have used any of our builds. Put on one zero, their energies agreed within 0.13 meV per atom in nine of ten, but about one magnetic run in fifty ended in another state."}, "notes": ["The moments are spins alone, and a site's is that within a sphere whose radius is about 0.4 of its atom's shortest bond.", "A label such as Ag1 counts that element's sites, in the structure's order."], "caution": "Some of these results are doubtful; see the notes after them.", "values": {"magnetic_order": "ferromagnetic", "kind_of_order_is_decided_in_this_method": true, "net_moment_μB_per_formula_unit": 1.0, "magnetisation_T": 0.073, "site_moments_μB": {"Ag1": 0.09, "Ag2": 0.15, "Cu": 0.23, "Br": 0.15, "Cl": 0.09}, "spin_polarisation_at_fermi_level_percent": -76, "list_of_orders": [{"order": "parallel spins", "energy_meV_per_magnetic_atom": 0}, {"order": "no moments", "energy_meV_per_magnetic_atom": 1.4}]}, "structure": {"cell": {"a": 7.667, "c": 18.823}, "sites": [["Ag", "3a", 0, 0, 0], ["Ag", "9d", 0.5, 0, 0.5], ["Cu", "6c", 0, 0, 0.385], ["Br", "6c", 0, 0, 0.2541], ["Cl", "18h", 0.1658, 0.8342, 0.5828]], "relaxed_in": "r²SCAN+U (U = 3 eV on Cu)", "starting_structure": "a calculated one from the Alexandria database"}, "ground_state": {"method": "r²SCAN+U", "program": "dft", "energy_above_hull_meV_per_atom": 50}, "notes_on_the_results": {"notes": ["By their coarse meshes of k-points, the list's energies can be several meV off.", "The polarisation is averaged over about 0.1 eV, and is negative since it favours the minority spin.", "This is the lowest state found from 13 collinear starts. The list's distances and energies, per magnetic atom, are from rougher runs with fewer k-points, on the structure relaxed from parallel spins. With the full k-points, and relaxed only where that promised a gain, the best other state lies 9.5 meV per magnetic atom higher. The atoms that count as magnetic here are 3/4 of the Ag and all of the Cu.", "The electrons with a U may settle in several states, and this is the lowest that a search found in this cell.", "The majority spin has a gap of 2.74 eV, with the Fermi level within 0.05 eV of its lower edge.", "The crystal comes out as a metal with its U, which suits insulators: a U favours moments, and an order of charges or orbitals that would open a gap can be missed."]}}